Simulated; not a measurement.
{"formula": "Ca5ScMg6", "space_group": "Immm", "property": "Bader charges", "method": {"name": "r²SCAN, with Bader's analysis of the density", "program": "our DFT code", "known_error": "In our tests on over 100 crystals, our DFT code's and VASP's mean charges of an element differed by 0.01 e in the median, and by about 0.3 e at most, in perchlorates, where our DFT code's match a calculation with all the electrons."}, "notes": ["Sites are numbered by element in the order of the structure's list, and are given only where an element's atoms differ by 0.05 e or more.", "A Bader charge is not an oxidation state: in a salt it's usually smaller, and in an alloy it also counts how the atoms share the space.", "Our own script averages the atoms' charges, and gives any maximum of the density on a bond between two like atoms of a non-metal or metalloid to those atoms.", "Electrons between the atoms, as in an electride, count as an atom's unless the density has a maximum there."], "structure": {"cell": {"a": 5.529, "b": 7.785, "c": 16.612}, "sites": [["Ca", "2a", 0, 0, 0], ["Ca", "4i", 0, 0, 0.3272], ["Ca", "4j", 0.5, 0, 0.1633], ["Sc", "2d", 0.5, 0, 0.5], ["Mg", "4h", 0, 0.2208, 0.5], ["Mg", "8l", 0, 0.2662, 0.1588]], "relaxed_in": "r²SCAN", "starting_structure": "a calculated one from the Alexandria database"}, "values": {"mean_charges_e": {"Ca": 1.2, "Sc": 0.68, "Mg": -1.11}, "charges_of_unlike_sites_e": {"Mg1": -0.95, "Mg2": -1.19}, "mean_basin_volumes_Å3": {"Ca": 18.1, "Sc": 23.4, "Mg": 40.6}}, "ground_state": {"method": "r²SCAN", "program": "our DFT code", "energy_above_hull_meV_per_atom": 45, "magnetic_order": "none"}, "run_times": {"this_property": ["Our DFT code, r²SCAN single point with Bader charges (12 atoms, 243 k-points): 6 s on 16 vCPUs (AMD EPYC)."]}}